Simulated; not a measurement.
{"step": "(CH3)2NNH2* + O* → CH3N(CH2)NH2* + OH*", "covered_by": "O*, 10 in the cell, or 9.8 a nm²", "face": "Ru(0001)", "about": "Part of a network of reactions for the thermal atomic layer deposition of Ru on itself. The slab was cut from the crystal at rev-vdW-DF2's lattice (a = 2.711, c = 4.276 Å), and is 6.4 Å thick, with its lowest 50% of atoms held. In rev-vdW-DF2's tests of this slab with Cl, CO and an adatom, a finer k-mesh than the energies' moved an energy of adsorption by up to 0.01 eV (0.5%), a wider cell (where the site was the same) by 0.01 eV (0.6%), and more held layers by 0.07 eV (3.3%), where the percentages are of those energies' mean size.", "method": "Plane-wave PAW DFT in our DFT code. rev-vdW-DF2 made the structures and vibrations, from starts that learned potentials proposed, and r²SCAN+rVV10, optB88-vdW and RPBE are single points on those structures. optB88-vdW is close kin to rev-vdW-DF2, so their agreement shows little. RPBE has no dispersion, so it binds large fragments too weakly, to the slab and to each other. A star marks what is adsorbed. Energies are electronic, with no zero-point energy unless they say so. PET-MAD ran with D3 dispersion. The slab is Ru64, with its lowest 32 atoms held, in a cell of 1.02 nm² by 25 Å, with a dipole correction. Its k-mesh is 2×2 shifted for structures and 3×3 shifted for energies, which are extrapolated from a Gaussian smearing of 0.2 eV. Each energy had a search for lower electronic states. rev-vdW-DF2's also tested for a magnet, and the other methods have spin only where it found one. In a bond or a structure the slab's atoms are marked (s) and the layer's (l), and z is from the slab's highest atom under the layer alone. Atoms count as bonded within 1.22 times the sum of their covalent radii plus 0.1 Å, and hollows of different stacking aren't told apart. Wavenumbers are with the slab held still, so by the reduced mass the stretch of a bond to one of its atoms is too low, by up to about half where that atom is much the lighter. The layer is held still too, so the stretch of a heavy atom's bond to one of its light atoms can be several times too low. The layer's copies are spectators, and whatever the equation names is added to them. Every structure has that same count, which stay whole on the slab but are arranged anew, and its energy is taken against the layer alone, as its own search arranged it, which needn't be the lowest way. What is added can squeeze the spectators into the rest of a small cell, which can cost more than on a wide face at this coverage. Only a metal atom that is added, bare or in a complex, may bond to spectators, and not if one of its ligands is their like. Any other bond to one counts as another species, and so as another step. Whether such a layer would form, or last at a process's temperature, isn't tested here. Each reactant and product is at its lowest found, in a cell of its own with the whole layer.", "the_layer_alone_in_rev-vdW-DF2": {"copies_by_their_bonds": {"O to 3 Ru": 10}}, "search": "The learned potential PET-MAD began 18 scans and 40 guesses with the bonds half made, tried tops in 64 further arrangements of the spectators, and refined the lowest. DFT tried 2 of its lowest paths, and a lower one may exist. Moves between sites, of the spectators too, are taken to be faster than the step.", "known_errors": ["Against 15 barriers of small molecules on Ru, Rh, Ir and NiAl, derived from measurements (three are those of functionals that match molecular beams, one of them RPBE), the mean absolute error was 0.41 eV (46% of the mean size) in rev-vdW-DF2, 0.50 (55%) in r²SCAN+rVV10, 0.35 (39%) in optB88-vdW and 0.16 (18%) in RPBE. On average rev-vdW-DF2 put the 7 from the gas 0.56 eV (77%) too low, the 5 splittings on the surface 0.29 eV (31%) too low and the 3 recombinations 0.28 eV (22%) too high. In rev-vdW-DF2, 29 differences between them of over 0.2 eV (0.87 on average) were 58% off, and 86% had the right sign. So rev-vdW-DF2 missed our pass mark (0.2 eV and 25%, with differences under 50% off and 85% right in sign). RPBE met it. Trends between faces are barely tested. No measured case had a halogen, a precursor or a large ligand, or was on Mo or a silicide.", "That check is of clean faces. Among spectators only two values were checked, water's binding among O on Ru and CO's barrier to burning among O on Rh (with 0.44 of a layer, against the measured 0.5), and the mean absolute error was 0.18 eV (20% of the mean size) in rev-vdW-DF2, 0.33 (37%) in r²SCAN+rVV10, 0.18 (21%) in optB88-vdW and 0.27 (30%) in RPBE. These are too few for a pass.", "A lower arrangement may exist. A fragment that is no step's reactant has seldom had such a start.", "Of 161 random states and tops on covered faces, a search twice as long from another seed found one lower by over 0.1 eV for 29 (18%), by 1.12 eV at most, and only a higher one for 25. It found one for 1 of the 2 that had none.", "In 14 random cases with no spin in the narrower cells, VASP's r²SCAN+rVV10 gave the saddles' heights over their two ends within 0.008 eV of this program's on average (1.0% of their mean size), and 0.04 eV at worst."], "outcome": "The top is a saddle that was converged on DFT's forces, with a negative curvature along its mode. DFT relaxations from its two sides gave the structures before and after it. Those could stop at 0.05 eV/Å, so either may be a shelf and no true minimum.", "top_above_the_reactants_eV": {"covered": {"rev-vdW-DF2": 1.24, "r²SCAN+rVV10": 1.33, "optB88-vdW": 1.23, "RPBE": 1.07, "range": "0.26 eV, 21% of their mean size (0.10 eV without RPBE)"}, "clean": {"rev-vdW-DF2": 1.38, "r²SCAN+rVV10": 1.4, "optB88-vdW": 1.48, "RPBE": 1.53}}, "rise_of_the_top_from_the_clean_face_eV": {"rev-vdW-DF2": 0.6, "r²SCAN+rVV10": 0.67, "optB88-vdW": 0.46, "RPBE": 0.48, "range": "0.21 eV, 38% of their mean size (0.21 eV without RPBE)", "signs": "agree"}, "rates": {"about": "By transition-state theory, at kT/h over the highest in free energy of the top and the two sides, with no tunnelling, diffusion or count of equivalent paths. Where two fragments meet, a constant is per site, and is to be multiplied by both coverages. The adsorbate's atoms vibrate harmonically on a rigid slab, with imaginary modes and those under 50 cm⁻¹ raised to that, which understates the entropy of what is loosely bound. They leave out the layer's own vibrations and the entropy of its arrangements. The products apart have no energy here, so no rise to them is counted.", "°C": [200, 300, 400], "forward": {"rev-vdW-DF2_zero_point_change_to_the_top_eV": -0.14, "rev-vdW-DF2_prefactor_over_the_top_at_300_°C_per_s": "3.6e+13", "log10_rate_constant_per_s": {"rev-vdW-DF2": [1.9, 4.0, 5.5], "r²SCAN+rVV10": [0.8, 3.1, 4.7], "optB88-vdW": [1.9, 4.0, 5.5], "RPBE": [3.6, 5.4, 6.7], "range": [2.8, 2.3, 2.0], "range_without_RPBE": [1.1, 0.9, 0.8]}}}, "in_rev-vdW-DF2": {"apart": {"(CH3)2NNH2*": "N to 1 Ru (×2)", "O*": "O to 3 Ru", "OH*": "O to 3 Ru"}, "along_the_path": {"before": {"eV_against_the_top_on_the_structures_mesh": -1.11, "parting_C6–H7_Å": 1.1, "forming_H7–O13_Å": 2.87, "bonded": "N to 1 Ru; O to 3 Ru"}, "top": {"eV_against_the_top_on_the_structures_mesh": 0.0, "parting_C6–H7_Å": 1.71, "forming_H7–O13_Å": 1.04, "bonded": "N to 1 Ru; O to 3 Ru"}, "after": {"eV_against_the_top_on_the_structures_mesh": -0.33, "parting_C6–H7_Å": 2.85, "forming_H7–O13_Å": 0.98, "bonded": "N to 1 Ru; O to 2 Ru"}}, "at_the_top": {"bonds_to_the_slab_Å": {"N10–Ru(s)": [2.34], "O13–Ru(s)": [2.1, 2.12, 2.23]}, "own_bonds_Å": {"C1–N5": 1.46, "N5–C6": 1.34, "N5–N10": 1.4}, "bader_charge_e": 0.05, "bader_charges_e": {"C1": 0.31, "N5": -0.76, "C6": 0.36, "N10": -0.67, "O13": -0.99}, "work_function_eV": {"the_layer_alone": 6.38, "with_it": 4.22}, "wavenumbers_cm-1": "96i 54 105 130 132 170 207 270 297 405 444 458 467 510 608 649 815 850 883 982 1076 1086 1152 1192 1326 1387 1412 1423 1438 1493 1566 2276 2936 3016 3034 3055 3168 3182 3244", "to_the_nearest_spectators_Å": ["H12–O(l) 1.93", "H11–O(l) 2.01", "H3–O(l) 2.11"], "structure_Å": "C1 0.00 0.00 3.58; H2 -0.15 -0.20 4.65; H3 -0.71 -0.59 2.98; H4 -0.17 1.07 3.38; N5 1.38 -0.35 3.24; C6 1.95 -1.50 3.63; H7 1.66 -2.63 2.40; H8 3.03 -1.60 3.45; H9 1.48 -2.00 4.47; N10 1.94 0.37 2.18; H11 2.97 0.35 2.27; H12 1.66 1.36 2.26; O13 1.65 -3.08 1.46; Ru(s) 1.64 -0.01 -0.11; Ru(s) 1.63 -4.68 -0.09; Ru(s) 0.40 -2.41 -0.09; Ru(s) 2.94 -2.41 -0.09; O(l) 1.72 2.95 1.16; O(l) 4.34 1.51 1.35; O(l) -0.91 -1.59 1.13"}}, "run_times": ["a search for a fragment's layers with the learned potential PET-MAD (82 atoms): 707 s on 16 vCPUs (AMD EPYC).", "anneals by molecular dynamics, and relaxations with a learned potential, and not DFT (74 atoms): 107 s on one shared H100.", "relaxations with a learned potential, and not DFT (74 atoms): 1 s on one shared H100.", "rev-vdW-DF2 relaxation of a slab in our DFT code, 4 runs (74 atoms): 36 to 42 s each on 16 vCPUs (AMD EPYC).", "rev-vdW-DF2 single point on a slab in our DFT code, with a search for lower electronic states, 4 runs (74 to 87 atoms): 19 to 698 s each on 16 vCPUs (AMD EPYC, Intel Xeon).", "a search for a fragment's poses with the learned potential PET-MAD (76 atoms): 376 s on 16 vCPUs (AMD EPYC).", "a search for a step's saddles with the learned potential PET-MAD, 2 runs (77 to 87 atoms): 1,142 to 1,155 s each on 16 vCPUs (AMD EPYC, Intel Xeon).", "a search for a fragment's poses among spectators with the learned potential PET-MAD (86 atoms): 401 s on 16 vCPUs (Intel Xeon).", "rev-vdW-DF2 search for a saddle and its ends in our DFT code, with the learned potential PET-MAD choosing the steps (87 atoms): 1,120 s on 16 vCPUs (AMD EPYC).", "r²SCAN+rVV10 single point on a slab in our DFT code, with a search for lower electronic states, 2 runs (74 to 87 atoms): 116 to 373 s each on 16 vCPUs (AMD EPYC, Intel Xeon).", "optB88-vdW single point on a slab in our DFT code, with a search for lower electronic states, 2 runs (74 to 87 atoms): 38 to 59 s each on 16 vCPUs (AMD EPYC).", "RPBE single point on a slab in our DFT code, with a search for lower electronic states, 2 runs (74 to 87 atoms): 33 to 86 s each on 16 vCPUs (AMD EPYC).", "rev-vdW-DF2 force constants of an adsorbate by finite differences in our DFT code, 3 runs (87 atoms): 434 to 577 s each on 16 vCPUs (AMD EPYC, Intel Xeon)."]}